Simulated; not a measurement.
{"formula": "ScPdIn2", "space_group": "I4/mmm", "property": "plasma frequency and Fermi velocity", "method": {"name": "r²SCAN", "program": "The DFT code and BoltzTraP2 26.3.1", "known_error": "In our tests on 28 metals, its plasma frequencies missed the measured ones by 13% in the median and were mostly too high, most of all in the magnets Fe and FeSn, at 1.7 and 2.6 times the measured."}, "notes": ["BoltzTraP2 interpolated the bands from 840 irreducible k-points. The sums over the Fermi surface are at 300 K, without spin–orbit coupling. The plasma frequency is Drude's, unscreened. All electrons are taken to have one mean free path λ, which isn't calculated. Correlations that make electrons heavier are left out."], "values": {"plasma_frequency_eV": 4.65, "rms_fermi_velocity_1e5_m_per_s": 5.22, "resistivity_times_mean_free_path_1e-16_ohm_m2": 12.8, "lowest_plasma_frequency_eV": 4.57, "highest_plasma_frequency_eV": 4.79, "resistivity_times_mean_free_path_along_best_axis_1e-16_ohm_m2": 12.8, "resistivity_times_mean_free_path_along_worst_axis_1e-16_ohm_m2": 12.9}, "structure": {"cell": {"a": 4.517, "c": 15.84}, "sites": [["Sc", "4e", 0, 0, 0.1372], ["Pd", "4d", 0, 0.5, 0.25], ["In", "4c", 0, 0.5, 0], ["In", "4e", 0, 0, 0.3515]], "relaxed_in": "r²SCAN", "starting_structure": "a calculated one from the Alexandria database"}, "ground_state": {"method": "r²SCAN", "program": "dft", "energy_above_hull_meV_per_atom": 55, "magnetic_order": "none"}, "notes_on_the_results": {"notes": ["The plasma frequency is 4.57 eV in the ab plane and 4.79 along c, with a root mean square of 4.65. On their own k-mesh, these sums have 0.61 states per eV and atom at the Fermi level.", "The resistivity times λ is 12.9 × 10⁻¹⁶ Ω m² in the ab plane and 12.8 along c, with a harmonic mean of 12.8.", "The remaining notes are on the crystal's structure and ground state.", "The crystal lies 55 meV per atom above another structure of this formula, one built by analogy with a form of TbPdIn₂, in space group I4mm."]}, "run_times": {"this_property": ["r²SCAN single point with band energies (8 atoms, 288 k-points, bands at 60 k-points): 20 s on 4 vCPUs (Intel Xeon).", "r²SCAN single point with band energies, 6 runs (8 atoms, 288 k-points): from 7 s (bands at 161 k-points) to 16 s (bands at 302 k-points) on 16 vCPUs, summing to 63 s.", "BoltzTraP2, band interpolation and Boltzmann transport, 4 runs (8 atoms, 6 bands): from 5 s (60 irreducible k-points) to 9 s (840 irreducible k-points) on 4 vCPUs, summing to 26 s.", "Together these used 20 vCPU-minutes."]}}